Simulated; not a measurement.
{"formula": "Fe3Ir5", "space_group": "Cmmm", "property": "Bader charges", "method": {"name": "r²SCAN, with Bader's analysis of the density", "program": "our DFT code", "known_error": "In our tests on over 100 crystals, our DFT code's and VASP's mean charges of an element differed by 0.01 e in the median, and by about 0.3 e at most, in perchlorates, where our DFT code's match a calculation with all the electrons."}, "notes": ["Sites are numbered by element in the order of the structure's list, and are given only where an element's atoms differ by 0.05 e or more.", "A Bader charge is not an oxidation state: in a salt it's usually smaller, and in an alloy it also counts how the atoms share the space.", "Our own script averages the atoms' charges, and gives any maximum of the density on a bond between two like atoms of a non-metal or metalloid to those atoms.", "Electrons between the atoms, as in an electride, count as an atom's unless the density has a maximum there.", "The values leave out spin–orbit coupling.", "The remaining notes are on the crystal's structure and ground state.", "r²SCAN puts the magnetic metals Cr, Fe and Co too low in energy beside many of their compounds, so one that has been made can seem unstable, most of all where that element is among its competing phases.", "r²SCAN can give a metal moments that are too large, or that the real one lacks, and can choose the wrong order."], "values": {"mean_charges_e": {"Fe": 0.82, "Ir": -0.49}, "charges_of_unlike_sites_e": {"Fe1": 0.75, "Fe2": 0.85, "Ir1": -0.29, "Ir2": -0.53, "Ir3": -0.55}, "mean_basin_volumes_Å3": {"Fe": 9.3, "Ir": 16.1}}, "structure": {"cell": {"a": 7.229, "b": 7.791, "c": 3.857}, "sites": [["Fe", "2a", 0, 0, 0], ["Fe", "4j", 0, 0.2617, 0.5], ["Ir", "2b", 0.5, 0, 0], ["Ir", "4e", 0.25, 0.25, 0], ["Ir", "4h", 0.2377, 0, 0.5]], "relaxed_in": "r²SCAN", "starting_structure": "a calculated one from the Alexandria database"}, "ground_state": {"method": "r²SCAN", "program": "our DFT code", "energy_above_hull_meV_per_atom": 42, "magnetic_order": "antiferromagnetic"}, "run_times": {"this_property": ["Our DFT code, r²SCAN single point with Bader charges (16 atoms, 448 k-points, spin-polarised): 56 s on 16 vCPUs (AMD EPYC)."]}}